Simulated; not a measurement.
{"formula": "ZrPdAu4", "space_group": "C2/m", "property": "band gap", "method": {"name": "HSE06, without phonons or spin–orbit coupling", "program": "dft", "known_error": "In our tests HSE06 closed several narrow gaps, of up to 0.3 eV, and an optical one of 0.75 eV. A zero can also be false where the real crystal has a lower symmetry."}, "values": {"band_gap_eV": 0.0, "band_gap_with_spin_orbit_eV": null}, "structure": {"cell": {"a": 5.09, "b": 8.756, "c": 5.087, "beta": 112.61}, "sites": [["Zr", "2a", 0, 0, 0], ["Pd", "2d", 0, 0.5, 0.5], ["Au", "4g", 0, 0.3348, 0], ["Au", "4h", 0, 0.1639, 0.5]], "relaxed_in": "r²SCAN", "starting_structure": "a calculated one from the Alexandria database"}, "ground_state": {"method": "r²SCAN", "program": "dft", "energy_above_hull_meV_per_atom": 48, "band_gap_eV": 0.0, "band_gap_with_spin_orbit_eV": 0.0, "magnetic_order": "none"}, "notes_on_the_results": {"notes": ["HSE06 with spin–orbit coupling wasn't run, since so plain a metal would have no gap with it either."]}, "run_times": {"this_property": ["HSE06 single point with band energies (6 atoms, 135 k-points, bands at 9 k-points): 20 s on 16 vCPUs (AMD EPYC)."]}}